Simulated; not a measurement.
{"material": "amorphous As₃₈S₆₂", "nominal_atomic_percent": {"As": 38.0, "S": 62.0}, "how_its_cells_were_made": "A learned potential (a NEP) cooled 6 melts of about 100 atoms (starting temperature 1200 K) at 0.7 K/ps, under 0.3 GPa, and another, PET-MAD, annealed them. VASP, in r²SCAN+rVV10 without spin, then relaxed each glass's atoms and volume at 0 K. The melts were cooled under a load, which was chosen to bring six trial glasses near their measured densities. So fast a quench leaves more disorder than a real glass has, and the composition may really crystallise or unmix.", "cell": "Number 1 of 6. One cell's values scatter about the glass's.", "atoms_in_the_cell": {"As": 38, "S": 62}, "structure": {"method": "A learned potential's quench, last relaxed in r²SCAN+rVV10 by our DFT code.", "cubic_cell_side_angstrom": 13.877, "positions_angstrom": {"As": [[6.55, 8.75, 1.5], [4.03, 7.87, 3.78], [9.25, 13.19, 0.89], [0.76, 1.28, 7.48], [13.55, 7.2, 2.2], [10.97, 10.6, 13.35], [13.62, 4.67, 4.39], [5.54, 12.84, 9.24], [7.48, 3.73, 8.83], [10.69, 6.4, 12.3], [2.36, 6.56, 6.5], [11.55, 2.69, 7.73], [2.05, 9.09, 6.53], [10.52, 4.18, 2.72], [1.52, 5.79, 9.59], [2.89, 3.88, 11.82], [10.42, 8.6, 8.04], [12.82, 11.75, 10.54], [9.82, 2.65, 13.62], [11.46, 9.84, 2.51], [3.87, 0.62, 0.12], [2.42, 1.62, 4.26], [6.09, 10.86, 7.74], [1.4, 9.23, 10.46], [1.51, 8.35, 13.69], [7.51, 0.89, 7.72], [5.21, 3.6, 4.38], [1.13, 12.09, 3.83], [13.85, 0.9, 10.72], [5.27, 11.35, 13.71], [13.03, 10.77, 6.48], [7.54, 1.52, 2.81], [6.52, 4.75, 1.69], [7.93, 10.57, 9.42], [6.07, 2.48, 11.63], [10.27, 4.84, 5.7], [8.19, 7.65, 10.71], [9.66, 10.73, 5.22]], "S": [[2.99, 13.32, 3.88], [6.94, 2.63, 0.92], [8.39, 7.63, 8.39], [7.64, 12.7, 10.14], [5.33, 10.6, 1.94], [1.2, 6.24, 3.63], [0.06, 9.01, 5.36], [1.7, 1.36, 13.55], [4.62, 9.75, 9.07], [0.25, 7.66, 9.27], [4.62, 0.72, 11.82], [0.78, 12.29, 6.07], [4.97, 4.2, 12.62], [11.15, 2.79, 5.44], [10.85, 8.66, 0.65], [4.79, 7.83, 0.32], [5.59, 1.36, 3.98], [0.72, 11.01, 9.26], [13.88, 9.42, 12.24], [13.71, 3.35, 7.91], [10.5, 2.03, 1.8], [9.31, 0.06, 6.51], [12.36, 13.63, 9.34], [3.6, 9.76, 5.07], [10.17, 8.55, 5.78], [10.58, 4.69, 8.01], [1.82, 3.38, 13.79], [10.25, 8.44, 11.21], [5.43, 2.85, 9.48], [11.99, 2.68, 12.85], [12.8, 4.42, 2.27], [8.36, 12.78, 5.18], [7.14, 13.41, 1.76], [0.12, 12.94, 12.05], [0.89, 9.16, 1.82], [4.37, 4.35, 2.42], [0.41, 6.41, 0.2], [8.67, 1.86, 9.4], [4.35, 11.29, 10.48], [6.31, 7.92, 3.56], [7.33, 2.95, 6.71], [11.99, 11.64, 1.25], [8.79, 11.27, 13.64], [0.15, 1.4, 4.29], [2.65, 2.07, 6.49], [3.19, 12.33, 13.86], [4.97, 9.23, 12.71], [13.68, 13.77, 2.99], [2.46, 6.11, 11.63], [11.62, 11.79, 4.94], [8.76, 5.55, 11.47], [9.88, 10.87, 8.27], [1.86, 0.8, 9.41], [3.4, 6.42, 8.52], [7.27, 4.43, 3.82], [9.22, 0.56, 12.88], [9.55, 5.44, 1.31], [4.38, 6.5, 5.54], [12.08, 6.14, 5.23], [11.51, 3.49, 11.01], [9.24, 10.25, 3.08], [12.25, 5.38, 10.9]]}}, "density": {"method": "The volume that VASP's r²SCAN+rVV10 gave after the learned potential's quench.", "known_error": "It was about 4% under the measured density in 32 chalcogenide glasses and films.", "g_per_cm3": 3.0}, "thermal_conductivity": {"method": "Calculated by the harmonic theory of Allen and Feldman, in r²SCAN+rVV10 without spin, by our plane-wave PAW DFT code. That relaxed the cell's atoms again at its volume, to 0.003 eV/Å, and found its force constants by perturbation theory, at 300 eV and Γ. They were interpolated to 4×4×4 wavevectors. The long-ranged forces of the Born charges are left out in this cell, where the filled and empty levels at that k-point, which may be a defect's, lie within 0.5 eV, and the levels there are smeared by 0.05 eV. A mode's diffusivity sums its couplings to the others by the heat flux, and we gave that sum's delta function a Gaussian's standard deviation of 0.57 meV, which is four spacings of the lower half of the modes. The modes have Bose–Einstein statistics, and the structure is frozen at every temperature. Anharmonicity, the long free paths of sound waves, any electrons' heat and a film's interfaces are left out.", "known_error": "It usually reads low, and it failed its check on changes. For about 35 chalcogenide glasses and films at room temperature, it gave a median of about 0.75 of the measured value, and 0.6 to 1.15 for eight in ten. Most bulk selenides read about 0.7, as did Ge₂Sb₂Te₅, the best-measured film, while one laboratory's films and two Te-rich glasses mostly read high. It followed the changes among bulk Ge–Ga–Se glasses, but among like tellurides it did worse than assuming none. Other temperatures are unchecked, and many such glasses soften or crystallise below 600 K.", "at_300_k_w_per_m_k": 0.177, "along_x_y_and_z_at_300_k_w_per_m_k": [0.136, 0.185, 0.209], "by_temperature_w_per_m_k": {"100 K": 0.148, "150 K": 0.163, "200 K": 0.17, "250 K": 0.174, "300 K": 0.177, "400 K": 0.18, "500 K": 0.181, "600 K": 0.182}}, "run_times": ["r²SCAN+rVV10 relaxation, perturbation theory and Allen–Feldman sums in our DFT code (100 atoms): 526 s on 16 vCPUs (AMD EPYC)."]}